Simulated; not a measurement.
{"formula": "LaCu2O4", "space_group": "C2/c", "property": "electronic permittivity and Born charges", "method": {"name": "HSE06 perturbation theory, with the ions held, on the structure from r²SCAN, in its magnetic order", "program": "dft", "known_error": "In our tests of HSE06 on 15 magnetic insulators, beside four in which it gave no value or didn't finish, the electronic permittivity was typically 6% from the measured one, and no crystal's mean error was much over 10%, except in two compounds of Eu, whose values were 20 and 51% too high."}, "notes": ["The indices and the reflectance, at normal incidence, hold well below the gap and above the vibrations, and the polarisability is by Clausius and Mossotti's relation. A single permittivity is a mean over directions, and the single index and the reflectance follow from the mean electronic permittivity. The principal indices are listed lowest first, and the birefringence is their spread.", "Tensors have x along a and y in the plane of a and b, and a Born tensor is that of the atom at its site's listed position, with a row for each direction of the field. An element's sites are numbered in the structure's order.", "The structure's stability wasn't tested in HSE06.", "The remaining notes are on the crystal's structure and ground state.", "r²SCAN can choose the wrong magnetic order, or give one to a crystal that really has none."], "caution": "Some of these results are doubtful; see the notes after them.", "values": {"electronic_permittivity": 5.81, "refractive_index": 2.41, "principal_refractive_indices": [2.109, 2.439, 2.653], "birefringence": 0.544, "reflectance_below_the_gap": 0.171, "electronic_polarisability_Å3_per_formula_unit": 12.4, "electronic_permittivity_tensor": [[5.53, 0, -0.67], [0, 7.04, 0], [-0.67, 0, 4.86]], "born_charges_e": [{"site": "La", "mean": 4.31, "tensor": [[4.59, 0, -0.41], [0, 4.15, 0], [-0.24, 0, 4.18]]}, {"site": "Cu1", "mean": 1.94, "tensor": [[1.32, 0.6, 0.51], [0.21, 2.46, -0.53], [0.55, -0.31, 2.05]]}, {"site": "Cu2", "mean": 1.83, "tensor": [[2.31, -0.08, -0.71], [0.08, 2.0, -0.13], [-0.93, 0.29, 1.17]]}, {"site": "O1", "mean": -2.04, "tensor": [[-2.25, -0.31, 0.44], [-0.29, -1.83, 0.43], [0.27, 0.28, -2.03]]}, {"site": "O2", "mean": -2.0, "tensor": [[-1.85, 0.45, -0.14], [0.47, -2.47, -0.07], [0.04, -0.35, -1.67]]}]}, "structure": {"cell": {"a": 8.201, "b": 9.746, "c": 5.843, "beta": 133.87}, "sites": [["La", "4e", 0, 0.3754, 0.25], ["Cu", "4a", 0, 0, 0], ["Cu", "4c", 0.25, 0.25, 0], ["O", "8f", 0.1504, 0.1757, 0.1761], ["O", "8f", 0.2261, 0.4221, 0.1117]], "relaxed_in": "r²SCAN", "starting_structure": "a calculated one from the Materials Project"}, "ground_state": {"method": "r²SCAN", "program": "dft", "energy_above_hull_meV_per_atom": 0, "magnetic_order": "antiferromagnetic", "kind_of_order_is_decided_in_this_method": false}, "notes_on_the_results": {"notes": ["Where the gap without exact exchange is narrow or closed, as it is here, HSE06's electronic permittivity can be far off.", "The remaining notes are on the crystal's structure and ground state.", "The magnetic order is undecided, since the lowest states are too close to rank with confidence.", "Without a U, the gap in r²SCAN of a compound with moments on an open d shell can be several times too narrow."]}, "run_times": {"this_property": ["HSE06 single point (14 atoms, 60 k-points, spin-polarised): 47 s on 16 vCPUs (AMD EPYC).", "HSE06 DFPT permittivity and Born charges with their ground state (14 atoms, 60 k-points, spin-polarised): 36 min on 32 vCPUs (AMD EPYC).", "Together these used 20 vCPU-hours."]}}